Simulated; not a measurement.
{"series": "Crystals in I4/mcm with 2+4 Ge and 2+8 X in the primitive cell: Hall coefficients", "what_changes": "the element X, and at times its site or the structure's type", "about": "These values are gathered from the members' own records, and the series may have further members that aren't given here. A pair of members is compared in the methods that have both. The methods disagree on it if two put it in opposite orders, each by more than any stated margin, and it's otherwise too close to tell if one is within that margin. Signs are counted likewise. A percentage is null where the mean size is within the margin. Agreement between methods doesn't show that they're right.", "quantities": [{"quantity": "the mean weak-field Hall coefficient at 295 K, for equal mean free paths, in 1e-10 m³/C", "methods_and_checks": ["Plane-wave PAW DFT, on perfect crystals at zero pressure, some of which may really be disordered, or stable only at another pressure or temperature. The main method is r²SCAN. Every method takes the main one's 0 K lattice. The transport is semiclassical, and the scattering isn't calculated: all states are assumed to have equal paths. The mean is a third of the Hall tensor's trace, and is negative for electrons. Our Hall coefficients missed their lab check, which was fixed beforehand for equal paths. In 15 nonmagnetic compounds at room temperature, two of them silicides and none an aluminide, the main method's differed from the measured ones by a median 59%, with one sign wrong, and 5 of 14 elements' signs were wrong too. For equal times the compounds' differed by 57%, with no sign wrong. With the phonons' own scattering they differed by 39%, with no sign wrong, in the 14 that gave a value. Most of the measurements are of films or were read off figures, and three doubtful ones were left out. Other studies of three of our worst misses, which we looked for only afterwards, differ from those used by up to tenfold and lie nearer to ours, so these figures may overstate our errors up to twofold."], "members": [{"member": "Ca5Ge3 (I4/mcm)", "note": "In r²SCAN the search found a spin-polarised state 0.2 meV an atom lower, with next to no net moment on any atom. It wasn't taken, so the values are those of the state without spin. r²SCAN tends to overstate metals' magnetism, so the real crystal may have no such state. In r²SCAN, LAK, HSE06 and r²SCAN with spin–orbit coupling its Fermi surface is small, so a slight shift of its bands or slight doping could change these values greatly. For a field along at least one axis, the Hall coefficient's sign depends on the scattering. In r²SCAN its bands' parts of the mean Hall coefficient for equal paths nearly cancel, so unequal scattering could change even its sign.", "r²SCAN": -10.5, "PBEsol": 5.34, "LAK": -14.9, "HSE06": -12.5, "r²SCAN with spin–orbit coupling": -14.9}, {"member": "Sr5Ge3 (I4/mcm)"}, {"member": "Nb5Ge3 (I4/mcm)", "note": "In HSE06 the program warned of a possible lower state, with a gap or unpaired spins, though true metals can get that warning too. None was searched for. In r²SCAN its bands' parts of the mean Hall coefficient for equal paths nearly cancel, so unequal scattering could change even its sign. In HSE06 the Hall tensor's terms change sharply with energy, which our row of energies may not resolve, so at 295 K it may be 10% off or more.", "r²SCAN": -3.85, "PBEsol": -4.61, "LAK": -3.18, "HSE06": -1.36, "r²SCAN with spin–orbit coupling": -3.65}, {"member": "Mo5Ge3 (I4/mcm)", "note": "In HSE06 the program warned of a possible lower state, with a gap or unpaired spins, though true metals can get that warning too. None was searched for.", "r²SCAN": -3.51, "PBEsol": -3.08, "LAK": -3.31, "HSE06": -2.83, "r²SCAN with spin–orbit coupling": -3.23}, {"member": "Ta5Ge3 (I4/mcm)", "note": "In HSE06 the program warned of a possible lower state, with a gap or unpaired spins, though true metals can get that warning too. None was searched for. The mean Hall coefficient's sign depends on the scattering: r²SCAN's for equal paths is the opposite of that for equal times, and so may be wrong.", "r²SCAN": 9.17, "PBEsol": 5.82, "LAK": 11.9, "HSE06": 14.4, "r²SCAN with spin–orbit coupling": -4.53}]}, {"quantity": "the mean weak-field Hall coefficient at 295 K, for equal relaxation times, in 1e-10 m³/C", "methods_and_checks": ["Plane-wave PAW DFT, on perfect crystals at zero pressure, some of which may really be disordered, or stable only at another pressure or temperature. The main method is r²SCAN. Every method takes the main one's 0 K lattice. The transport is semiclassical, and the scattering isn't calculated: all states are assumed to have equal times. The mean is a third of the Hall tensor's trace, and is negative for electrons. Our Hall coefficients missed their lab check, which was fixed beforehand for equal paths. In 15 nonmagnetic compounds at room temperature, two of them silicides and none an aluminide, the main method's differed from the measured ones by a median 59%, with one sign wrong, and 5 of 14 elements' signs were wrong too. For equal times the compounds' differed by 57%, with no sign wrong. With the phonons' own scattering they differed by 39%, with no sign wrong, in the 14 that gave a value. Most of the measurements are of films or were read off figures, and three doubtful ones were left out. Other studies of three of our worst misses, which we looked for only afterwards, differ from those used by up to tenfold and lie nearer to ours, so these figures may overstate our errors up to twofold."], "members": [{"member": "Ca5Ge3 (I4/mcm)", "note": "In r²SCAN the search found a spin-polarised state 0.2 meV an atom lower, with next to no net moment on any atom. It wasn't taken, so the values are those of the state without spin. r²SCAN tends to overstate metals' magnetism, so the real crystal may have no such state. In r²SCAN, LAK, HSE06 and r²SCAN with spin–orbit coupling its Fermi surface is small, so a slight shift of its bands or slight doping could change these values greatly. For a field along at least one axis, the Hall coefficient's sign depends on the scattering. In r²SCAN its bands' parts of the mean Hall coefficient for equal paths nearly cancel, so unequal scattering could change even its sign.", "r²SCAN": -215.0, "PBEsol": -80.4, "LAK": -244.0, "HSE06": -319.0, "r²SCAN with spin–orbit coupling": -217.0}, {"member": "Sr5Ge3 (I4/mcm)"}, {"member": "Nb5Ge3 (I4/mcm)", "note": "In HSE06 the program warned of a possible lower state, with a gap or unpaired spins, though true metals can get that warning too. None was searched for. In r²SCAN its bands' parts of the mean Hall coefficient for equal paths nearly cancel, so unequal scattering could change even its sign. In HSE06 the Hall tensor's terms change sharply with energy, which our row of energies may not resolve, so at 295 K it may be 10% off or more.", "r²SCAN": -9.19, "PBEsol": -9.32, "LAK": -9.47, "HSE06": -8.81, "r²SCAN with spin–orbit coupling": -10.3}, {"member": "Mo5Ge3 (I4/mcm)", "note": "In HSE06 the program warned of a possible lower state, with a gap or unpaired spins, though true metals can get that warning too. None was searched for.", "r²SCAN": -1.5, "PBEsol": -1.26, "LAK": -1.32, "HSE06": -0.626, "r²SCAN with spin–orbit coupling": -1.49}, {"member": "Ta5Ge3 (I4/mcm)", "note": "In HSE06 the program warned of a possible lower state, with a gap or unpaired spins, though true metals can get that warning too. None was searched for. The mean Hall coefficient's sign depends on the scattering: r²SCAN's for equal paths is the opposite of that for equal times, and so may be wrong.", "r²SCAN": -1.77, "PBEsol": -4.26, "LAK": 1.12, "HSE06": 3.33, "r²SCAN with spin–orbit coupling": -19.7}]}, {"quantity": "the transverse magnetoresistance at 295 K, in 10 T and for a path of 10 nm, in %", "methods_and_checks": ["Plane-wave PAW DFT, on perfect crystals at zero pressure, some of which may really be disordered, or stable only at another pressure or temperature. The main method is r²SCAN. Every method takes the main one's 0 K lattice. The transport is semiclassical, and the scattering isn't calculated: all states are assumed to have equal paths. It's a mean over three axes at right angles, and has no lab check."], "members": [{"member": "Ca5Ge3 (I4/mcm)", "note": "In r²SCAN the search found a spin-polarised state 0.2 meV an atom lower, with next to no net moment on any atom. It wasn't taken, so the values are those of the state without spin. r²SCAN tends to overstate metals' magnetism, so the real crystal may have no such state. In r²SCAN, LAK, HSE06 and r²SCAN with spin–orbit coupling its Fermi surface is small, so a slight shift of its bands or slight doping could change these values greatly.", "r²SCAN": 2.5, "PBEsol": 2.8, "LAK": 2.4, "HSE06": 2.6, "r²SCAN with spin–orbit coupling": 2.3}, {"member": "Sr5Ge3 (I4/mcm)"}, {"member": "Nb5Ge3 (I4/mcm)", "note": "In HSE06 the program warned of a possible lower state, with a gap or unpaired spins, though true metals can get that warning too. None was searched for.", "r²SCAN": 4.4, "PBEsol": 4.2, "LAK": 4.6, "HSE06": 4.5, "r²SCAN with spin–orbit coupling": 3.6}, {"member": "Mo5Ge3 (I4/mcm)", "note": "In HSE06 the program warned of a possible lower state, with a gap or unpaired spins, though true metals can get that warning too. None was searched for.", "r²SCAN": 2.6, "PBEsol": 2.8, "LAK": 2.6, "HSE06": 2.4, "r²SCAN with spin–orbit coupling": 2.2}, {"member": "Ta5Ge3 (I4/mcm)", "note": "In HSE06 the program warned of a possible lower state, with a gap or unpaired spins, though true metals can get that warning too. None was searched for.", "r²SCAN": 4.8, "PBEsol": 4.2, "LAK": 5.0, "HSE06": 5.0, "r²SCAN with spin–orbit coupling": 1.8}]}]}